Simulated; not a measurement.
{"formula": "CsPa2S5", "space_group": "Immm", "property": "plasma frequency and Fermi velocity", "method": {"name": "r²SCAN+rVV10", "program": "The DFT code and BoltzTraP2 26.3.1", "known_error": "In our tests on 28 metals, its plasma frequencies missed the measured ones by 13% in the median and were mostly too high, most of all in the magnets Fe and FeSn, at 1.7 and 2.6 times the measured."}, "notes": ["BoltzTraP2 interpolated the bands from 454 irreducible k-points. The sums over the Fermi surface are at 300 K, without spin–orbit coupling. The plasma frequency is Drude's, unscreened. All electrons are taken to have one mean free path λ, which isn't calculated. Correlations that make electrons heavier are left out.", "In reality an actinide's 5f bands are much changed by spin–orbit coupling and by correlation, which are left out, so these figures are only a rough guide wherever those bands reach the Fermi level.", "These are the figures of the magnetic order that is given, and can change much with that order.", "The remaining notes are on the crystal's structure and ground state.", "Few compounds of Pa have been made, so a missing competing phase is likelier than usual.", "A partly filled 5f shell has several states in r²SCAN, and a calculation can end in one that is up to 0.1 eV per atom above the lowest, with another gap and another ranking of the magnetic orders.", "r²SCAN puts the filled 5f levels of protactinium too high and the empty ones too low, which can close a gap, and then makes its magnetic order unreliable.", "r²SCAN+rVV10 can give a metal moments that are too large, or that the real one lacks, and can choose the wrong order."], "caution": "Some of these results are doubtful; see the notes after them.", "structure": {"cell": {"a": 4.182, "b": 6.923, "c": 14.336}, "sites": [["Cs", "2a", 0, 0, 0], ["Pa", "4j", 0.5, 0, 0.3149], ["S", "2d", 0.5, 0, 0.5], ["S", "8l", 0, 0.2525, 0.3389]], "relaxed_in": "r²SCAN+rVV10", "starting_structure": "a calculated one from the Alexandria database"}, "values": {"plasma_frequency_eV": 1.05, "rms_fermi_velocity_1e5_m_per_s": 2.03, "resistivity_times_mean_free_path_1e-16_ohm_m2": 92.4, "lowest_plasma_frequency_eV": 0.17, "highest_plasma_frequency_eV": 1.74, "resistivity_times_mean_free_path_along_best_axis_1e-16_ohm_m2": 33.3, "resistivity_times_mean_free_path_along_worst_axis_1e-16_ohm_m2": null, "spin_polarisation_of_current_percent": 100}, "ground_state": {"method": "r²SCAN+rVV10", "program": "dft", "energy_above_hull_meV_per_atom": 16, "magnetic_order": "ferromagnetic", "kind_of_order_is_decided_in_this_method": false}, "notes_on_the_results": {"notes": ["The plasma frequency is 1.74 eV along a, 0.46 along b and 0.17 along c, with a root mean square of 1.05.", "The resistivity times λ is 33.3 × 10⁻¹⁶ Ω m² along a, 471 along b and 3400 along c, with a harmonic mean of 92.4. A product of over 999 isn't given as a value, since it is only rough, and the k-mesh's noise can make it far too low.", "The mean plasma frequency is 1.05 eV for the majority spin and 0.00 eV for the minority spin, which add in squares. In these sums the two spins have 0.26 and 0.00 states per eV and atom. With one relaxation time, the current's spin polarisation is 100%, in favour of the majority spin.", "A plasma frequency under 0.2 eV may be mostly the k-mesh's noise.", "Its free electrons move almost only along one direction. Such a metal often opens a gap by a Peierls distortion, which needs a larger cell or less symmetry than the relaxation allows.", "In this method it has few carriers, whose number rests on a slight overlap of the bands, so these figures are only rough.", "The remaining notes are on the crystal's structure and ground state.", "The crystal lies 16 meV per atom above another structure of this formula, one built by analogy with a form of CsPa₂Se₅, in space group I4/mcm.", "The ground state's moments on protactinium are the spins alone, without the orbital moments that spin–orbit coupling brings. The real moments on protactinium, and their order, may be quite different, or they may vanish.", "The magnetic order is undecided, since the lowest states are too close to rank with confidence.", "Spin–orbit coupling takes the ground state's density of states at the Fermi level from 0.28 to 0.70 per eV per atom. So large a change may come from a sharp peak, and is then unreliable."]}, "run_times": {"this_property": ["r²SCAN+rVV10 single point with band energies, 5 runs (8 atoms, 576 k-points, spin-polarised): from 15 s (bands at 171 k-points) to 34 s (bands at 320 k-points) on 16 vCPUs (Intel Xeon), summing to 2.3 min.", "BoltzTraP2, band interpolation and Boltzmann transport, 3 runs (8 atoms, 6 bands): from 4 s (77 irreducible k-points) to 5 s (454 irreducible k-points) on 4 vCPUs (AMD EPYC), summing to 13 s.", "Together these used 37 vCPU-minutes."]}}